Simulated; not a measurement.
{"formula": "Zn4GaAl4", "space_group": "I4/mmm", "property": "Bader charges", "method": {"name": "r²SCAN, with Bader's analysis of the density", "program": "our DFT code", "known_error": "In our tests on over 100 crystals, our DFT code's and VASP's mean charges of an element differed by 0.01 e in the median, and by about 0.3 e at most, in perchlorates, where our DFT code's match a calculation with all the electrons."}, "notes": ["A Bader charge is not an oxidation state: in a salt it's usually smaller, and in an alloy it also counts how the atoms share the space.", "Our own script averages the atoms' charges, and gives any maximum of the density on a bond between two like atoms of a non-metal or metalloid to those atoms.", "Electrons between the atoms, as in an electride, count as an atom's unless the density has a maximum there."], "structure": {"cell": {"a": 8.401, "c": 3.952}, "sites": [["Zn", "8i", 0.3388, 0, 0], ["Ga", "2a", 0, 0, 0], ["Al", "8h", 0.3313, 0.3313, 0]], "relaxed_in": "r²SCAN", "starting_structure": "a calculated one from the Alexandria database"}, "values": {"mean_charges_e": {"Zn": -0.28, "Ga": -0.59, "Al": 0.42}, "mean_basin_volumes_Å3": {"Zn": 15.9, "Ga": 18.9, "Al": 14.3}}, "ground_state": {"method": "r²SCAN", "program": "our DFT code", "energy_above_hull_meV_per_atom": 59, "magnetic_order": "none"}, "run_times": {"this_property": ["Our DFT code, r²SCAN single point with Bader charges (9 atoms, 648 k-points): 22 s on 4 vCPUs (AMD EPYC)."]}}